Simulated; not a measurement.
{"formula": "Rb2EuMgSb2", "space_group": "P-4m2", "property": "refractive index and optical absorption", "method": {"name": "r²SCAN+rVV10 by independent particles, moved to HSE06's gap, without excitons, local fields, phonons or spin–orbit coupling", "program": "dft", "known_error": "In our test on PbTe, whose gap spin–orbit coupling nearly closes, this method falsely made it a solar cell of 28% efficiency."}, "notes": ["Spin–orbit coupling, which is left out, may change the gap and this spectrum.", "The onsets share the error of HSE06's gap. In our tests on three rock-salt chalcogenides of divalent europium, HSE06's gap was 1 to 1.5 eV narrower than the measured one, and we have no test on its other compounds.", "The remaining notes are on the crystal's structure and ground state.", "r²SCAN can make the volume of a compound of divalent Eu 5% too small.", "r²SCAN puts europium's filled 4f states too high, so the real gap may be much wider than r²SCAN's.", "The ground state's two gaps alone don't show whether spin–orbit coupling has inverted the bands.", "With spin–orbit coupling a gap in r²SCAN+rVV10 is usually too narrow, unless the bands are inverted, so it needn't be nearer the real one than the gap without.", "r²SCAN+rVV10 can choose the wrong magnetic order, or give one to a crystal that really has none."], "caution": "Some of these results are doubtful; see the notes after them.", "structure": {"cell": {"a": 5.161, "c": 8.558}, "sites": [["Rb", "2g", 0, 0.5, 0.3595], ["Eu", "1a", 0, 0, 0], ["Mg", "1b", 0.5, 0.5, 0], ["Sb", "2g", 0, 0.5, 0.7981]], "relaxed_in": "r²SCAN+rVV10", "starting_structure": "a calculated one from the Open Quantum Materials Database"}, "values": {"refractive_index_at_long_wavelengths": 2.5, "electronic_permittivity": 6.26, "refractive_index_at_589_nm": 2.83, "refractive_index_at_589_nm_by_polarisation": {"across c": 2.88, "along c": 2.71}, "birefringence_at_long_wavelengths": 0.082, "birefringence_at_589_nm": 0.18, "abbe_number": null, "onset_of_direct_absorption_at_1_per_μm_eV": 1.71, "onset_above_band_gap_eV": 0.21, "onset_of_direct_absorption_at_10_per_μm_eV": 2.22, "direct_absorption_at_589_nm_per_μm": 7.6, "efficiency_of_an_ideal_solar_cell_0.5_μm_thick_by_direct_absorption_percent": 25.8}, "ground_state": {"method": "r²SCAN+rVV10", "program": "dft", "energy_above_hull_meV_per_atom": 19, "magnetic_order": "antiferromagnetic"}, "notes_on_the_results": {"notes": ["Spin–orbit coupling takes much of r²SCAN+rVV10's gap, so this spectrum, which lacks it, may be far from the real one.", "Every transition is moved up by 1.17 eV, which makes the least direct gap 1.54 eV, as in HSE06. The band gap in HSE06 is 1.49 eV, and without phonons nothing is absorbed between the two.", "The transition across r²SCAN+rVV10's least direct gap is weak: its Kane energy 2|p|²/m is 0.03 eV, as a mean over polarisations (0.04 across c and 0.01 along c). That is summed over the 6 transitions within about 0.03 eV of the lowest. The first transition at that point whose mean Kane energy is 1 eV or more lies 1.69 eV higher.", "The polarisations' onsets lie close together: their spread, from where one reaches 1 per μm to where all do, is 0.02 eV.", "Up to 9 eV, the mean ε₂, smoothed by 0.1 eV, has peaks of 2.6 at 2.3 eV and 12 at 4.3 eV.", "Light of 589 nm lies above the direct gap, so the index there is the real part of a complex one, which we haven't tested and which can change fast with the wavelength. The mean index doesn't rise from 656 nm to 486, where it is 2.90 and 2.55, so it has no Abbe number.", "Sunlight (AM1.5G) offers 29.2 mA/cm² above the band gap of 1.49 eV, of which a film 500 nm thick on a mirror, with no reflection at its front, absorbs 23.6. With only the radiative loss of a perfect absorber with that gap, a film's efficiency would be 25.8%. That is as uncertain as the absorption near the edge.", "The shift exceeds the gap that it corrects, so the strength of the absorption near the edge is uncertain. Where that absorption is strong, the index is uncertain too, even at long wavelengths. In a magnet one shift for all transitions is crude, and those within an ion's own shell, which colour many such crystals, are missing. If p, d or f levels of Sb form a band edge, spin–orbit coupling mixes them, which can brighten a weak or forbidden transition, though not one that parity forbids. r²SCAN+rVV10 misplaces the f levels of Eu, so the transitions from or to them are unreliable."]}, "run_times": {"this_property": ["HSE06 single point with band energies (12 atoms, 3×3×3 k-mesh, bands at 5 k-points, spin-polarised): 34 s on 16 vCPUs (AMD EPYC).", "r²SCAN+rVV10 single point with independent-particle optics (12 atoms, 96 k-points, 48-point k-mesh for the optics, 176 bands, k·p interpolation between the k-points, spin-polarised): 76 s on 16 vCPUs (Intel Xeon).", "r²SCAN+rVV10 single point with independent-particle optics (12 atoms, 96 k-points, 1 k-point for the optics, 41 empty bands, spin-polarised): 42 s on 16 vCPUs (Intel Xeon).", "Together these used 41 vCPU-minutes."]}}